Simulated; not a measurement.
{"material": "amorphous Ga₀.₆Si₀.₄O₁.₄₆N₀.₁₆ on 4H-SiC", "family": "amorphous insulators on GaN and silicon carbide", "design": {"channel": "4H-SiC", "host": "Ga", "guest": "Si", "share": 0.4, "nitrogen": 0.1}, "what": "band alignment of amorphous Ga₀.₆Si₀.₄O₁.₄₆N₀.₁₆ on 4H-SiC(0001)", "method": "The line-up is the mean of 10 stacks in r²SCAN, and the insulator's edges are the median of 6 vibrating cells in dielectric-dependent PBE0. All were quenched with the learned potential PET-MAD. The channel's edges are HSE06's, with spin–orbit coupling. The code is our DFT code, but for the channel's lattice and spin–orbit shift and the permittivity, which are VASP's. The interfaces are abrupt, with no interlayer. A stack has a gap if r²SCAN gives it over 0.3 eV at its one k-point. The others are averaged in, and the barriers are unsound if they are the majority. The optical permittivity is from r²SCAN in VASP.", "check_against_measurements": {"summary": "Barriers for holes were compared with 18 photoemission values from three groups, mostly of simple oxides on GaN. A change of insulator within one group's values was 0.63 eV off, against 1.03 eV for predicting no change, but among the metal oxides alone it was hardly better than predicting no change. Barriers for electrons failed the same check (1.6 eV off, no better than no change), and oxynitrides, the interface's own dipole and the other properties are unchecked.", "properties": {"barrier for holes": {"bar": "missed, with an error in a change of 0.63 eV, where 0.5 was allowed and predicting no change gives 1.03", "least_change_taken_as_resolved": "0.65 eV"}}, "failed": {"barrier for electrons": "an error in a change of 1.63 eV, against a bar of 0.50 and 1.60 for predicting no change"}}, "known_limit": "Against 12 measured cases on GaN and SiC, ten of this method's conduction edges were within about 0.8 eV, as often high as low. MgO's was about 3 eV too low, and that of an oxide of Al and Ti 1.5 eV too high. So a change in the barrier for electrons between insulators was no better than predicting none.", "caveats": ["By our own rule, a cell is partly crystallised if its cations' strongest Bragg peak is over half a perfect crystal's. Glassy ones have 0.15 to 0.4 of it, and some lie between.", "The hybrid's gaps of these glasses can miss those of real films by about 2 eV either way. Silica's is 9.9 eV against a measured 8.9 (Afanas'ev and Stesmans, 2000), and MgO's barriers on GaN are 2.3 eV for holes and 0.1 for electrons, against a measured 1.2 and 2.8 (Supardan and colleagues, 2019)."], "percent_of_stacks_with_a_gap": 100.0, "channel_gap_ev": 3.137, "values": {"electron_barrier_ev": 0.354, "hole_barrier_ev": 2.22, "insulator_gap_ev": 5.711, "density_g_cm3": 3.484, "optical_permittivity": 2.761}, "standard_errors_of_sampling": {"electron_barrier_ev": 0.252, "hole_barrier_ev": 0.216, "insulator_gap_ev": 0.069, "density_g_cm3": 0.033, "optical_permittivity": 0.013}, "partly_crystallised_but_counted_with_the_rest": {"stacks": "0 of 10", "cells_of_the_glass": "0 of 6"}, "definitions": "The barrier for holes is the channel's valence edge less the insulator's, and that for electrons is the insulator's conduction edge less the channel's. By our own rule, the glass's valence edge passes over one filled level for every 20 anions, which in oxides usually puts it 0.2 to 0.7 eV under the highest, and with nitrogen can put it further. Its conduction edge passes over up to as many empty levels that are spread over fewer than ten atoms.", "run_times": ["r²SCAN and HSE06 on the channel's crystal in our DFT code (8 atoms): 8 s on 16 vCPUs (Intel Xeon).", "melt, quench and vibrations of the glass with PET-MAD, 6 runs (118 atoms): 1,770 to 1,941 s each on 4 vCPUs (Intel Xeon).", "r²SCAN relaxation of the glass in our DFT code, 6 runs (118 atoms): 139 to 835 s each on 16 vCPUs (AMD EPYC).", "levels of the glass in our DFT code, once with HSE06 and twice with dielectric-dependent PBE0, 6 runs (118 atoms): 294 to 612 s each on 16 vCPUs (AMD EPYC).", "melt and quench of the insulator on the channel with PET-MAD, 10 runs (292 atoms): 551 to 3,168 s each on 16 vCPUs (AMD EPYC, Intel Xeon).", "r²SCAN relaxation of the stack in our DFT code, 10 runs (388 atoms): 219 to 612 s each on 16 vCPUs (Intel Xeon)."]}